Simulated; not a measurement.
{"material": "amorphous Al₅₁B₄₉ oxide", "family": "silicate glasses and oxynitrides", "design": {"base": "Al", "second": "B", "second_percent": 49, "third": null, "third_percent": 0, "fourth": null, "fourth_percent": 0, "nitrogen": 0}, "nominal_atomic_percent": {"Al": 20.4, "B": 19.6, "O": 60.0}, "method": "One cell of this glass, which learned potentials quenched from the melt and DFT then relaxed. One cell's values scatter about the glass's. Springs kept the hot anions from pairing. So fast a quench leaves more disorder than a real glass has, and the composition may really crystallise or unmix. VASP then calculated the cells in r²SCAN+rVV10 at one k-point, without spin. A learned potential proposes how the ions follow a strain or a field, and directions in which it slides are pinned. That can leave one cell's modulus a fifth too high. The moduli are Voigt's averages, an upper bound. Neighbours are counted within 1.32 times the cation's usual distance to its three nearest anions, and their means are over the cations. The mean bond length averages each kind of bond's median. The formation energy is from the elements' crystals and molecules, with no correction. The electrons' responses are plain r²SCAN's. The spectrum is of independent electrons on a finer mesh, with the empty bands raised by HSE06's shift. Tauc's line is fitted where α is 30,000 to 200,000 per cm, and no gap is given where it ends well below the cells' lowest transitions. The index is at 633 nm, from ε∞ in a finite field, with that spectrum's dispersion.", "check_against_measurements": {"summary": "Against measurements on dense films and bulk glasses of oxides and oxynitrides, this method's mean error, and its root-mean-square error in a change, were: density 1% low and 5% (45 cases); Young's modulus 18% low and 21% (29 cases); index 1% high and 3% (34 cases); dielectric constant κ 3% low and 37% (76 cases); Tauc gap 13% low and 23% (31 cases, and 1 with no value). Over amorphous materials of all sorts, they were 1% high and 2% for 50 bond lengths, and 1% high and 13% for 53 coordination numbers. No formation energy or thermal conductivity was compared.", "properties": {"density": {"bar": "met", "least_change_taken_as_resolved": "12%"}, "Young's modulus": {"bar": "missed, with an error in a change of 21% (23% among films), against a bar of 11% and 64% for predicting no change", "least_change_taken_as_resolved": "26%"}, "refractive index": {"bar": "missed, with an error in a change of 4.1% among films, against a bar of 3.5% and 19% for predicting no change", "least_change_taken_as_resolved": "7%"}, "dielectric constant κ": {"bar": "missed, with an error in a change of 37% (45% among films), against a bar of 15% and 90% for predicting no change", "least_change_taken_as_resolved": "57%"}, "Tauc gap": {"bar": "missed, with an error in a change of 23%, against a bar of 9% and 39% for predicting no change", "least_change_taken_as_resolved": "26%"}, "mean bond length": {"bar": "missed, with an error in a change of 2.7% among films, against a bar of 2% and 22% for predicting no change", "least_change_taken_as_resolved": "4%"}, "mean coordination number": {"bar": "missed, with an error in a change of 13% (15% among films), against a bar of 10% and 69% for predicting no change", "least_change_taken_as_resolved": "17%"}}}, "atoms_in_the_cell": {"Al": 20, "B": 20, "O": 60}, "density_g_per_cm3": 2.521, "mean_coordination": 3.775, "mean_bond_length_angstrom": 1.625, "formation_energy_ev_per_atom": -2.853, "failures": ["It gave no elastic constants. They came out unstable, which this method's noise can cause."], "structure_from_the_learned_potential": {"cubic_cell_side_angstrom": 10.421, "positions_angstrom": {"Al": [[7.613, 9.909, 10.011], [7.899, 8.826, 2.621], [2.277, 4.231, 2.494], [4.009, 0.319, 5.683], [9.762, 1.592, 8.751], [6.924, 5.701, 2.557], [3.845, 4.97, 8.311], [0.01, 2.409, 1.267], [2.83, 1.17, 1.037], [5.364, 2.068, 7.285], [1.011, 6.118, 8.156], [5.69, 1.572, 10.237], [5.665, 0.09, 2.366], [6.417, 9.279, 7.056], [0.037, 9.998, 0.656], [1.086, 0.37, 4.751], [9.49, 4.893, 5.899], [8.538, 5.351, 9.002], [2.133, 5.399, 5.413], [1.034, 4.068, 9.928]], "B": [[3.414, 2.392, 9.347], [8.2, 7.37, 0.71], [1.446, 8.824, 8.98], [5.341, 6.152, 0.249], [5.168, 6.629, 6.602], [3.859, 3.302, 5.23], [7.36, 2.879, 8.298], [9.571, 7.323, 4.258], [1.626, 0.283, 7.464], [7.043, 4.714, 6.505], [7.687, 3.496, 4.161], [0.767, 3.163, 4.581], [8.201, 1.392, 3.075], [6.487, 4.11, 0.131], [3.342, 9.459, 3.083], [5.189, 7.627, 2.292], [3.151, 6.752, 3.214], [8.773, 9.515, 5.233], [4.312, 2.601, 2.922], [0.622, 8.841, 3.132]], "O": [[5.23, 0.261, 6.934], [3.935, 6.209, 7.096], [6.961, 9.215, 8.655], [10.22, 3.343, 5.458], [6.492, 1.767, 8.714], [5.739, 3.112, 0.543], [0.938, 3.947, 1.364], [7.558, 0.162, 2.969], [10.114, 9.32, 2.272], [6.501, 3.515, 7.275], [2.152, 9.912, 8.426], [3.693, 10.275, 1.905], [5.492, 7.927, 6.512], [0.738, 5.607, 6.499], [6.05, 5.624, 6.215], [5.298, 1.741, 2.882], [4.905, 5.552, 9.56], [1.043, 8.875, 10.267], [9.982, 10.11, 5.109], [7.428, 4.013, 9.524], [5.561, 6.552, 3.111], [1.226, 1.962, 4.105], [10.261, 5.256, 9.183], [1.795, 9.596, 3.469], [5.086, 7.314, 0.85], [3.97, 1.26, 9.983], [7.851, 2.147, 4.159], [0.583, 1.09, 7.632], [2.873, 6.656, 4.514], [3.68, 8.033, 2.742], [9.254, 6.143, 4.691], [8.227, 8.76, 0.779], [2.25, 0.263, 6.152], [7.515, 4.185, 3.028], [3.125, 4.062, 6.031], [4.1, 9.985, 4.164], [9.114, 1.794, 2.166], [1.426, 4.311, 4.062], [2.938, 5.806, 2.262], [6.373, 5.312, 0.863], [8.595, 2.52, 7.91], [0.397, 7.682, 3.8], [8.122, 6.946, 2.047], [4.084, 3.587, 3.896], [1.167, 7.803, 8.162], [6.05, 8.778, 2.521], [7.793, 9.766, 6.058], [7.777, 4.158, 5.373], [8.272, 5.283, 7.261], [8.573, 8.382, 4.274], [2.28, 2.735, 9.91], [10.179, 2.769, 9.983], [4.105, 3.032, 8.344], [9.244, 0.284, 9.898], [4.412, 2.127, 5.728], [2.219, 5.09, 8.947], [1.085, 0.965, 1.132], [8.199, 6.705, 10.004], [6.387, 0.282, 0.659], [3.238, 2.671, 2.018]]}}, "structure_relaxed_by_dft": {"cubic_cell_side_angstrom": 10.417, "positions_angstrom": {"Al": [[7.61, 9.897, 10.01], [7.882, 8.815, 2.626], [2.272, 4.234, 2.486], [4.016, 0.323, 5.681], [9.75, 1.586, 8.748], [6.916, 5.696, 2.576], [3.852, 4.961, 8.299], [10.41, 2.412, 1.271], [2.814, 1.186, 1.03], [5.362, 2.074, 7.283], [1.031, 6.113, 8.156], [5.692, 1.57, 10.237], [5.655, 0.089, 2.366], [6.414, 9.288, 7.052], [0.041, 10.005, 0.661], [1.088, 0.369, 4.755], [9.486, 4.899, 5.903], [8.549, 5.348, 8.997], [2.125, 5.409, 5.407], [1.031, 4.054, 9.916]], "B": [[3.404, 2.384, 9.339], [8.205, 7.356, 0.719], [1.494, 8.827, 8.997], [5.337, 6.147, 0.245], [5.166, 6.644, 6.586], [3.862, 3.312, 5.227], [7.36, 2.894, 8.304], [9.562, 7.304, 4.237], [1.642, 0.277, 7.466], [7.038, 4.724, 6.499], [7.674, 3.482, 4.172], [0.766, 3.164, 4.589], [8.192, 1.382, 3.082], [6.491, 4.113, 0.141], [3.337, 9.467, 3.077], [5.169, 7.626, 2.283], [3.141, 6.76, 3.214], [8.771, 9.509, 5.232], [4.323, 2.61, 2.916], [0.617, 8.838, 3.124]], "O": [[5.235, 0.271, 6.932], [3.945, 6.214, 7.099], [6.961, 9.208, 8.65], [10.224, 3.349, 5.479], [6.485, 1.778, 8.715], [5.742, 3.111, 0.544], [0.935, 3.944, 1.361], [7.551, 0.151, 2.977], [10.103, 9.314, 2.262], [6.487, 3.534, 7.282], [2.206, 9.904, 8.412], [3.685, 10.289, 1.898], [5.494, 7.944, 6.487], [0.733, 5.621, 6.495], [6.051, 5.636, 6.191], [5.308, 1.744, 2.874], [4.913, 5.529, 9.553], [1.081, 8.909, 10.281], [9.987, 10.091, 5.101], [7.436, 4.016, 9.524], [5.539, 6.544, 3.105], [1.212, 1.959, 4.1], [10.27, 5.245, 9.171], [1.788, 9.596, 3.468], [5.067, 7.311, 0.837], [3.975, 1.264, 9.99], [7.85, 2.132, 4.176], [0.585, 1.064, 7.656], [2.859, 6.674, 4.517], [3.669, 8.04, 2.731], [9.249, 6.119, 4.668], [8.201, 8.746, 0.784], [2.258, 0.272, 6.147], [7.474, 4.163, 3.034], [3.124, 4.078, 6.023], [4.103, 9.991, 4.159], [9.095, 1.799, 2.166], [1.429, 4.312, 4.061], [2.934, 5.807, 2.265], [6.375, 5.315, 0.873], [8.59, 2.518, 7.9], [0.391, 7.666, 3.776], [8.119, 6.934, 2.062], [4.096, 3.596, 3.893], [1.207, 7.792, 8.195], [6.036, 8.772, 2.516], [7.785, 9.768, 6.053], [7.775, 4.152, 5.377], [8.269, 5.29, 7.261], [8.566, 8.37, 4.271], [2.264, 2.706, 9.908], [10.165, 2.763, 9.98], [4.091, 3.026, 8.333], [9.237, 0.277, 9.902], [4.404, 2.13, 5.727], [2.224, 5.058, 8.933], [1.072, 0.976, 1.149], [8.215, 6.684, 10.014], [6.394, 0.282, 0.662], [3.241, 2.683, 2.013]]}}, "run_times": ["melt and quench on the learned potential PET-MAD-S 1.6, 6 runs (100 atoms): 5,063 to 7,289 s each on 4 vCPUs (AMD EPYC, Intel Xeon).", "r²SCAN+rVV10 relaxation in VASP, 6 runs (100 atoms): 172 to 395 s each on 16 vCPUs (AMD EPYC, Intel Xeon).", "r²SCAN response to a field in VASP, 4 runs (100 atoms): 541 to 691 s each on 16 vCPUs (Intel Xeon).", "r²SCAN+rVV10 force constants in VASP, 4 runs (100 atoms): 383 to 854 s each on 16 vCPUs (AMD EPYC, Intel Xeon).", "r²SCAN+rVV10 elastic constants in VASP, 5 runs (100 atoms): 502 to 876 s each on 16 vCPUs (AMD EPYC, Intel Xeon).", "HSE06 levels in VASP, 4 runs (100 atoms): 81 to 134 s each on 16 vCPUs (AMD EPYC, Intel Xeon).", "r²SCAN optical spectrum in VASP, 4 runs (100 atoms): 277 to 333 s each on 16 vCPUs (AMD EPYC, Intel Xeon).", "r²SCAN+rVV10 elastic constants in VASP, with no result: 786 s on 16 vCPUs (AMD EPYC)."]}